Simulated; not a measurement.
{"material": "β-Al₁.₅In₀.₅O₃/β-Al₀.₇₅In₀.₅Ga₀.₇₅O₃ on β-Ga₂O₃(001)", "family": "junctions of β-Ga₂O₃'s alloys", "design": {"substrate": "beta-Ga2O3", "face": "001", "first": "beta-Al1.5In0.5O3", "second": "beta-Al0.75In0.5Ga0.75O3"}, "junction": "β-Al₁.₅In₀.₅O₃/β-Al₀.₇₅In₀.₅Ga₀.₇₅O₃ on β-Ga₂O₃(001)", "structure": "β-gallia", "substrate": "β-Ga₂O₃", "face": "(001)", "method": {"program": "dft", "version": "0.2.0 for most permittivities and relaxations of superlattices", "settings": "PAW at 520 eV. Each layer is relaxed in r²SCAN as a strained bulk crystal. Its band edges are those of a dielectric-dependent hybrid, which is PBE0 with its share of exact exchange set once to the inverse of the layer's electronic permittivity in r²SCAN. r²SCAN adds the shifts from a finer k-mesh and from spin–orbit coupling. The potentials at the atoms of an r²SCAN superlattice line up the two layers, whose middles are held while the interfaces relax, and the barriers are the mean of its two interfaces'."}, "check_against_measurements": {"summary": "The barrier for electrons was compared with 10 measured junctions of β-(Al,Ga)₂O₃ on β-Ga₂O₃ (Bhuiyan et al., 2020, 2021 and 2023; Wakabayashi et al., 2018), each a valence offset from photoemission plus measured gaps, with up to 52% Al, which was rounded to eighths. Its mean error was 0.07 eV in a value and 0.12 eV in a change between two junctions, but nine of the ten come from one laboratory and are uncertain by 0.15 to 0.2 eV, and four are on (100), which isn't offered here since its calculated value depends by up to 0.2 eV on where the alloy's cell is cut. The barrier for holes, on which the type of alignment rests, failed its check, and the face's effect, alloys with In or more Al, other substrates and the gaps are unchecked.", "properties": {"barrier for electrons": {"bar": "met", "least_change_taken_as_resolved": "0.2 eV"}}, "failed": {"barrier for holes": "an error in a change of 0.133 eV, against a bar of 0.06 and 0.125 for predicting no change"}}, "warnings": "An alloy is one small ordered cell, the interfaces are undoped, and the atoms don't vibrate. Whether a layer could be grown, or would relax its strain, separate or take another structure, is untested.", "definitions": "The barrier for electrons is the second layer's conduction edge less the first's, and that for holes is the first's valence edge less the second's. Of the four methods, the last is the result, and the only one that the check against measurements speaks of. The substrate only sets the lattice in the plane. Strain is positive under tension, against a lattice that in an alloy is interpolated linearly between calculated ones.", "barriers_from_the_first_layer_into_the_second_eV": {"r²SCAN": {"electrons": -0.676, "holes": -0.147}, "HSE06": {"electrons": -0.628, "holes": -0.185}, "dielectric-dependent hybrid": {"electrons": -0.732, "holes": -0.385}, "that hybrid with spin–orbit coupling": {"electrons": -0.732, "holes": -0.386}}, "calculated_alignment": "straddling (type I)", "layers": [{"material": "β-Al₁.₅In₀.₅O₃", "is_an_ordered_model_of_an_alloy": true, "strains_along_the_cell_vectors_in_the_plane_percent": [-0.24, 0.13], "principal_strains_in_the_plane_percent": [-0.24, 0.13], "strain_along_the_growth_percent": 0.71, "mean_bonds_A": {"In–O": 2.14, "Al–O": 1.969, "Al–O in tetrahedra": 1.774}, "electronic_permittivity_r2scan": 3.22, "share_of_exact_exchange": 0.311, "orbitals_of_the_edges_r2scan": {"valence": {"O 2p": 0.969, "Al 3p": 0.02}, "conduction": {"O 2s": 0.283, "O 2p": 0.092, "In 5s": 0.323, "In 5p": 0.02, "Al 3s": 0.275, "Al 3p": 0.008}}, "gap_eV": {"r²SCAN": 3.691, "HSE06": 4.75, "dielectric-dependent hybrid": 6.106, "that hybrid with spin–orbit coupling": 6.107}, "structure_before_relaxing_A": {"symbols": ["O", "O", "O", "O", "O", "O", "O", "O", "O", "O", "O", "O", "In", "Al", "In", "Al", "Al", "Al", "Al", "Al"], "cell": [[12.254, 0.0, 0.0], [0.0, 3.039, 0.0], [-1.300396, 0.0, 5.625467]], "positions": [[1.878866, 0.0, 0.618801], [8.005866, 1.5195, 0.618801], [5.743782, 0.0, 1.445745], [11.870782, 1.5195, 1.445745], [9.565785, 0.0, 2.458329], [3.438785, 1.5195, 2.458329], [1.387819, 0.0, 3.167138], [7.514819, 1.5195, 3.167138], [5.209822, 0.0, 4.179722], [-0.917178, 1.5195, 4.179722], [9.074737, 0.0, 5.006666], [2.947737, 1.5195, 5.006666], [7.679316, 0.0, 1.766397], [1.552316, 1.5195, 1.766397], [3.274288, 0.0, 3.859071], [9.401288, 1.5195, 3.859071], [10.884559, 0.0, 1.153221], [4.757559, 1.5195, 1.153221], [0.069045, 0.0, 4.472247], [6.196045, 1.5195, 4.472247]]}, "structure_after_relaxing_A": {"symbols": ["O", "O", "O", "O", "O", "O", "O", "O", "O", "O", "O", "O", "In", "Al", "In", "Al", "Al", "Al", "Al", "Al"], "cell": [[12.254, 0.0, 0.0], [0.0, 3.039, 0.0], [-1.246663, 0.0, 5.663421]], "positions": [[1.683482, 0.0, 0.548775], [8.047202, 1.5195, 0.525741], [5.556255, 0.0, 1.445821], [11.84022, 1.5195, 1.429477], [9.773254, 0.0, 2.567718], [3.308078, 1.5195, 2.236022], [1.234083, 0.0, 3.095703], [7.699259, 1.5195, 3.427398], [5.451082, 0.0, 4.217599], [-0.832883, 1.5195, 4.233943], [9.323855, 0.0, 5.114646], [2.960135, 1.5195, 5.13768], [7.696657, 0.0, 1.880711], [1.418769, 1.5195, 1.678308], [3.31068, 0.0, 3.78271], [9.588568, 1.5195, 3.985113], [10.962471, 0.0, 1.193935], [4.691113, 1.5195, 1.126756], [0.044866, 0.0, 4.469486], [6.316225, 1.5195, 4.536665]]}}, {"material": "β-Al₀.₇₅In₀.₅Ga₀.₇₅O₃", "is_an_ordered_model_of_an_alloy": true, "strains_along_the_cell_vectors_in_the_plane_percent": [-1.57, -1.46], "principal_strains_in_the_plane_percent": [-1.57, -1.46], "strain_along_the_growth_percent": 1.46, "mean_bonds_A": {"In–O": 2.13, "Al–O": 1.963, "Al–O in tetrahedra": 1.796, "Ga–O in tetrahedra": 1.834}, "electronic_permittivity_r2scan": 3.53, "share_of_exact_exchange": 0.283, "orbitals_of_the_edges_r2scan": {"valence": {"O 2s": 0.005, "O 2p": 0.97, "Al 3p": 0.011}, "conduction": {"O 2s": 0.274, "O 2p": 0.11, "In 5s": 0.237, "In 5p": 0.017, "Al 3s": 0.089, "Ga 4s": 0.261, "Ga 4p": 0.006}}, "gap_eV": {"r²SCAN": 2.868, "HSE06": 3.937, "dielectric-dependent hybrid": 4.989, "that hybrid with spin–orbit coupling": 4.99}, "structure_before_relaxing_A": {"symbols": ["O", "O", "O", "O", "O", "O", "O", "O", "O", "O", "O", "O", "In", "Al", "In", "Al", "Al", "Ga", "Ga", "Ga"], "cell": [[12.254, 0.0, 0.0], [0.0, 3.039, 0.0], [-1.319176, 0.0, 5.747378]], "positions": [[1.876801, 0.0, 0.632212], [8.003801, 1.5195, 0.632212], [5.738956, 0.0, 1.477076], [11.865956, 1.5195, 1.477076], [9.557578, 0.0, 2.511604], [3.430578, 1.5195, 2.511604], [1.377246, 0.0, 3.235774], [7.504246, 1.5195, 3.235774], [5.195868, 0.0, 4.270302], [-0.931132, 1.5195, 4.270302], [9.058023, 0.0, 5.115166], [2.931023, 1.5195, 5.115166], [7.673419, 0.0, 1.804677], [1.546419, 1.5195, 1.804677], [3.261405, 0.0, 3.942701], [9.388405, 1.5195, 3.942701], [10.880709, 0.0, 1.178212], [4.753709, 1.5195, 1.178212], [0.054115, 0.0, 4.569165], [6.181115, 1.5195, 4.569165]]}, "structure_after_relaxing_A": {"symbols": ["O", "O", "O", "O", "O", "O", "O", "O", "O", "O", "O", "O", "In", "Al", "In", "Al", "Al", "Ga", "Ga", "Ga"], "cell": [[12.254, 0.0, 0.0], [0.0, 3.039, 0.0], [-1.298709, 0.0, 5.778112]], "positions": [[1.706125, 0.0, 0.634232], [8.162455, 1.5195, 0.583426], [5.629499, 0.0, 1.453882], [11.808489, 1.5195, 1.432512], [9.77017, 0.0, 2.624426], [3.262565, 1.5195, 2.322403], [1.208313, 0.0, 3.103068], [7.707022, 1.5195, 3.462701], [5.336632, 0.0, 4.300898], [-0.90853, 1.5195, 4.318734], [9.261137, 0.0, 5.210167], [2.773596, 1.5195, 5.185341], [7.724543, 0.0, 1.924973], [1.375193, 1.5195, 1.734255], [3.252093, 0.0, 3.846607], [9.548168, 1.5195, 4.074853], [10.920816, 0.0, 1.201477], [4.648084, 1.5195, 1.113076], [0.05838, 0.0, 4.596423], [6.308166, 1.5195, 4.657663]]}}], "superlattice": {"thicknesses_A": {"β-Al₀.₇₅In₀.₅Ga₀.₇₅O₃": 14.4, "β-Al₁.₅In₀.₅O₃": 14.2}, "atoms_held": [1, 4, 7, 10, 13, 16, 19, 21, 23, 25, 26, 28, 31, 34, 37, 39, 41, 44, 46, 48, 51, 53, 54, 56, 58, 60, 63, 66, 69, 72, 75, 78, 80, 82, 85, 88, 91, 93, 95, 98], "structure_before_relaxing_A": {"symbols": ["O", "O", "O", "O", "O", "O", "O", "O", "O", "O", "O", "O", "O", "O", "O", "O", "O", "O", "O", "O", "O", "O", "O", "O", "O", "O", "O", "O", "O", "O", "In", "In", "In", "Al", "Al", "Al", "In", "In", "Al", "Al", "Al", "Al", "Al", "Ga", "Ga", "Ga", "Ga", "Ga", "Ga", "Ga", "O", "O", "O", "O", "O", "O", "O", "O", "O", "O", "O", "O", "O", "O", "O", "O", "O", "O", "O", "O", "O", "O", "O", "O", "O", "O", "O", "O", "O", "O", "In", "In", "Al", "Al", "In", "In", "In", "Al", "Al", "Al", "Al", "Al", "Al", "Al", "Al", "Al", "Al", "Al", "Al", "Al"], "cell": [[12.254, 0.0, 0.0], [0.0, 3.039, 0.0], [5.89057, 0.0, 28.603832]], "positions": [[1.706125, 0.0, 0.634232], [12.661416, 0.0, 6.412344], [11.362707, 0.0, 12.190456], [8.162455, 1.5195, 0.583426], [6.863746, 1.5195, 6.361538], [5.565037, 1.5195, 12.13965], [5.629499, 0.0, 1.453882], [4.33079, 0.0, 7.231994], [3.032081, 0.0, 13.010106], [11.808489, 1.5195, 1.432512], [10.50978, 1.5195, 7.210624], [9.211071, 1.5195, 12.988736], [9.77017, 0.0, 2.624426], [8.471461, 0.0, 8.402538], [7.172752, 0.0, 14.18065], [3.262565, 1.5195, 2.322403], [1.963856, 1.5195, 8.100515], [12.919147, 1.5195, 13.878627], [1.208313, 0.0, 3.103068], [12.163604, 0.0, 8.88118], [7.707022, 1.5195, 3.462701], [6.408313, 1.5195, 9.240813], [5.336632, 0.0, 4.300898], [4.037923, 0.0, 10.07901], [11.34547, 1.5195, 4.318734], [10.046761, 1.5195, 10.096846], [9.261137, 0.0, 5.210167], [7.962428, 0.0, 10.988279], [2.773596, 1.5195, 5.185341], [13.728887, 1.5195, 10.963453], [7.724543, 0.0, 1.924973], [6.425834, 0.0, 7.703085], [5.127125, 0.0, 13.481197], [1.375193, 1.5195, 1.734255], [12.330484, 1.5195, 7.512367], [11.031775, 1.5195, 13.290479], [3.252093, 0.0, 3.846607], [14.207384, 0.0, 9.624719], [9.548168, 1.5195, 4.074853], [8.249459, 1.5195, 9.852965], [10.920816, 0.0, 1.201477], [9.622107, 0.0, 6.979589], [8.323398, 0.0, 12.757701], [4.648084, 1.5195, 1.113076], [3.349375, 1.5195, 6.891188], [14.304666, 1.5195, 12.6693], [12.31238, 0.0, 4.596423], [11.013671, 0.0, 10.374535], [6.308166, 1.5195, 4.657663], [5.009457, 1.5195, 10.435775], [10.067378, 0.0, 17.825766], [8.820715, 0.0, 23.489187], [4.177098, 1.5195, 17.802732], [15.184435, 1.5195, 23.466153], [13.940151, 0.0, 18.722812], [12.693488, 0.0, 24.386233], [7.970116, 1.5195, 18.706468], [6.723453, 1.5195, 24.369889], [5.90315, 0.0, 19.844709], [16.910487, 0.0, 25.50813], [11.691974, 1.5195, 19.513013], [10.445311, 1.5195, 25.176434], [10.864642, 0.0, 14.709273], [9.617979, 0.0, 20.372694], [8.371316, 0.0, 26.036115], [5.075818, 1.5195, 15.040968], [16.083155, 1.5195, 20.704389], [14.836492, 1.5195, 26.36781], [15.081641, 0.0, 15.831169], [13.834978, 0.0, 21.49459], [12.588315, 0.0, 27.158011], [8.797676, 1.5195, 15.847513], [7.551013, 1.5195, 21.510934], [6.30435, 1.5195, 27.174355], [6.700414, 0.0, 16.728216], [5.453751, 0.0, 22.391637], [16.461088, 0.0, 28.055058], [12.590694, 1.5195, 16.75125], [11.344031, 1.5195, 22.414671], [10.097368, 1.5195, 28.078092], [16.080553, 0.0, 19.157702], [14.83389, 0.0, 24.821123], [9.802665, 1.5195, 18.955299], [8.556002, 1.5195, 24.61872], [12.941239, 0.0, 15.39628], [11.694576, 0.0, 21.059701], [10.447913, 0.0, 26.723122], [6.965127, 1.5195, 15.598683], [5.718464, 1.5195, 21.262104], [16.725801, 1.5195, 26.925525], [7.092367, 0.0, 18.470926], [5.845704, 0.0, 24.134347], [13.075009, 1.5195, 18.403747], [11.828346, 1.5195, 24.067168], [9.675425, 0.0, 16.083056], [8.428762, 0.0, 21.746477], [7.182099, 0.0, 27.409898], [3.692784, 1.5195, 16.150235], [14.700121, 1.5195, 21.813656], [13.453458, 1.5195, 27.477077]]}, "structure_after_relaxing_A": {"symbols": ["O", "O", "O", "O", "O", "O", "O", "O", "O", "O", "O", "O", "O", "O", "O", "O", "O", "O", "O", "O", "O", "O", "O", "O", "O", "O", "O", "O", "O", "O", "In", "In", "In", "Al", "Al", "Al", "In", "In", "Al", "Al", "Al", "Al", "Al", "Ga", "Ga", "Ga", "Ga", "Ga", "Ga", "Ga", "O", "O", "O", "O", "O", "O", "O", "O", "O", "O", "O", "O", "O", "O", "O", "O", "O", "O", "O", "O", "O", "O", "O", "O", "O", "O", "O", "O", "O", "O", "In", "In", "Al", "Al", "In", "In", "In", "Al", "Al", "Al", "Al", "Al", "Al", "Al", "Al", "Al", "Al", "Al", "Al", "Al"], "cell": [[12.254, 0.0, 0.0], [0.0, 3.039, 0.0], [5.89057, 0.0, 28.603832]], "positions": [[1.673081, 0.0, 0.569834], [12.661416, 0.0, 6.412344], [11.351698, -0.0, 12.209196], [8.078534, 1.5195, 0.542525], [6.863746, 1.5195, 6.361538], [5.558983, 1.5195, 12.147994], [5.63235, -0.0, 1.525864], [4.33079, 0.0, 7.231994], [3.019263, 0.0, 12.977985], [11.818565, 1.5195, 1.458678], [10.50978, 1.5195, 7.210624], [9.20928, 1.5195, 12.99394], [9.769357, -0.0, 2.625431], [8.471461, 0.0, 8.402538], [7.174354, 0.0, 14.169603], [3.250168, 1.5195, 2.308307], [1.963856, 1.5195, 8.100515], [12.91408, 1.5195, 13.887883], [1.209327, 0.0, 3.09462], [12.163604, 0.0, 8.88118], [7.708609, 1.5195, 3.460412], [6.408313, 1.5195, 9.240813], [5.325102, -0.0, 4.326514], [4.037923, 0.0, 10.07901], [11.340863, 1.5195, 4.32434], [10.046761, 1.5195, 10.096846], [9.261137, 0.0, 5.210167], [7.960499, -0.0, 10.986263], [2.773596, 1.5195, 5.185341], [13.701274, 1.5195, 10.956687], [7.73983, 0.0, 1.907442], [6.425834, 0.0, 7.703085], [5.108088, -0.0, 13.488785], [1.388457, 1.5195, 1.700344], [12.330484, 1.5195, 7.512367], [11.030165, 1.5195, 13.315171], [3.243875, -0.0, 3.843374], [14.207384, 0.0, 9.624719], [9.541332, 1.5195, 4.081952], [8.249459, 1.5195, 9.852965], [10.944361, -0.0, 1.237257], [9.622107, 0.0, 6.979589], [8.326275, 0.0, 12.745586], [4.678386, 1.5195, 1.150822], [3.349375, 1.5195, 6.891188], [14.285037, 1.5195, 12.658075], [12.31238, 0.0, 4.596423], [11.017482, -0.0, 10.381853], [6.308166, 1.5195, 4.657663], [5.010686, 1.5195, 10.438377], [10.0662, -0.0, 17.826918], [8.820715, 0.0, 23.489187], [4.160973, 1.5195, 17.792782], [15.184435, 1.5195, 23.466153], [13.940151, 0.0, 18.722812], [12.692153, -0.0, 24.396244], [7.970116, 1.5195, 18.706468], [6.720994, 1.5195, 24.366309], [5.90315, 0.0, 19.844709], [16.912986, -0.0, 25.516706], [11.691974, 1.5195, 19.513013], [10.44396, 1.5195, 25.17048], [10.850002, -0.0, 14.714227], [9.617979, 0.0, 20.372694], [8.366806, -0.0, 26.031106], [5.089687, 1.5195, 15.032241], [16.083155, 1.5195, 20.704389], [14.83278, 1.5195, 26.377865], [15.089492, 0.0, 15.79664], [13.834978, 0.0, 21.49459], [12.581195, -0.0, 27.193273], [8.799791, 1.5195, 15.846781], [7.551013, 1.5195, 21.510934], [6.309037, 1.5195, 27.187288], [6.705964, 0.0, 16.72206], [5.453751, 0.0, 22.391637], [16.461903, -0.0, 28.080304], [12.586706, 1.5195, 16.761919], [11.344031, 1.5195, 22.414671], [10.030557, 1.5195, 28.042933], [16.080553, 0.0, 19.157702], [14.841961, 0.0, 24.829347], [9.802665, 1.5195, 18.955299], [8.549311, 1.5195, 24.622015], [12.93942, -0.0, 15.413453], [11.694576, 0.0, 21.059701], [10.452848, 0.0, 26.705931], [6.976213, 1.5195, 15.588757], [5.718464, 1.5195, 21.262104], [16.728002, 1.5195, 26.951937], [7.092764, 0.0, 18.468239], [5.845704, 0.0, 24.134347], [13.076697, 1.5195, 18.411339], [11.828346, 1.5195, 24.067168], [9.668222, -0.0, 16.087579], [8.428762, 0.0, 21.746477], [7.1896, -0.0, 27.424764], [3.697304, 1.5195, 16.132547], [14.700121, 1.5195, 21.813656], [13.460288, 1.5195, 27.502604]]}}, "run_times": ["r²SCAN relaxation of a strained layer in the DFT code, 2 runs (20 atoms): 19 to 53 s each on 16 vCPUs (AMD EPYC, Intel Xeon).", "r²SCAN bands and permittivity of a strained layer in the DFT code, 2 runs (20 atoms): 69 to 83 s each on 16 vCPUs (AMD EPYC, Intel Xeon).", "r²SCAN, HSE06, dielectric-dependent hybrid and spin–orbit levels of a strained layer in the DFT code, 2 runs (20 atoms): 45 to 104 s each on 16 vCPUs (AMD EPYC, Intel Xeon).", "r²SCAN relaxation of the superlattice (100 atoms): 88 s on 16 vCPUs (Intel Xeon)."]}